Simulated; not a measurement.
{"formula": "Nb2PS10", "space_group": "P2_12_12", "property": "point defect", "of": {"defect": "S vacancy", "site": ["S", "4c", 0.1704, 0.1074, 0.596]}, "method": {"name": "r²SCAN+rVV10 supercell at one k-point, searched from several starting structures in PBEsol, corrected for its size, and set against HSE06's band edges", "program": "VASP 6.6.1, with our DFT code for the band edges and the permittivity, and pydefect 0.10.1 for the correction", "known_error": "Seven anion vacancies' levels were 0.6 eV from measured ones on average; formation energies were 0.5 eV off for Schottky and Frenkel pairs, nearly all in halides, and a like calculation of neutral oxygen vacancies was 0.8 eV off."}, "notes": ["The remaining notes are on the crystal's structure and ground state.", "The gap in r²SCAN+rVV10 is typically 20 to 30% too narrow, by our tests."], "caution": "Some of these results are doubtful; see the notes after them.", "values": {"host_band_gap_eV": 2.36, "stable_charges": [0, -1], "transition_levels": [{"charges": "0/-1", "above_valence_band_eV": 2.14, "below_conduction_band_eV": 0.22}], "formation_energy_with_fermi_level_at_valence_band_top_eV": {"0": 0.81, "-1": 2.95, "-2": 5.33}, "formation_energy_with_fermi_level_in_mid_gap_eV": 0.81, "growth_for_these_energies": {"favours_the_defect": "most", "chemical_potentials_from_elements_at_0_K_eV": {"S": -0.12}, "in_equilibrium_with": ["solid NbS₃ from the Materials Project", "solid NbP₂S₈ from the Materials Project"]}, "opposite_growth": {"chemical_potentials_from_elements_at_0_K_eV": {"S": 0.0}, "in_equilibrium_with": ["solid Nb₄P₂S₂₁ from the Materials Project"], "adds_to_formation_energy_eV": 0.12}, "unpaired_electrons": {"0": 0, "-1": 1}, "capture_of_a_carrier": {"charge_before": -1, "captures": "hole", "zero_phonon_line_eV": 2.14, "relaxation_energy_eV": 0.11, "mean_phonon_energy_meV": 39, "huang_rhys_factor": 2.8, "classical_barrier_to_nonradiative_capture_eV": 9.46, "emission_peak_if_radiative_eV": 2.03, "emission_width_at_300_K_eV": 0.19}}, "structure": {"cell": {"a": 12.991, "b": 13.84, "c": 7.195}, "sites": [["Nb", "4c", 0.0827, 0.2457, 0.4394], ["Nb", "4c", 0.2093, 0.748, 0.4314], ["P", "4c", 0.0571, 0.6539, 0.1226], ["S", "4c", 0.0601, 0.6187, 0.3997], ["S", "4c", 0.0663, 0.8128, 0.6464], ["S", "4c", 0.0655, 0.8765, 0.3901], ["S", "4c", 0.0716, 0.5327, 0.9455], ["S", "4c", 0.0736, 0.2718, 0.0804], ["S", "4c", 0.1508, 0.357, 0.6815], ["S", "4c", 0.1704, 0.1074, 0.596], ["S", "4c", 0.1902, 0.7238, 0.0713], ["S", "4c", 0.2001, 0.3869, 0.4196], ["S", "4c", 0.2211, 0.1325, 0.3328]], "relaxed_in": "r²SCAN+rVV10", "starting_structure": "a measured one from the Crystallography Open Database"}, "ground_state": {"method": "r²SCAN+rVV10", "program": "our DFT code", "energy_above_hull_meV_per_atom": 0, "magnetic_order": "none"}, "notes_on_the_results": {"notes": ["From another starting structure this defect rearranged the whole cell, so a lower form exists, its energies are upper limits, and its levels may be wrong.", "Charges from +2 to −2 were calculated, in a supercell of 104 atoms whose images lie 14.4 Å apart. There, at one mean-value k-point, away from Γ, VASP relaxed ten defect structures with PBEsol, and then, with r²SCAN+rVV10, the best at each charge that the defect held. A relaxation stops, often at its first step in the second functional, once it is predicted to gain under 4 meV more in the first or 8 meV in the second, and that gain is counted. One that runs out of steps may have up to 50 meV left. The size correction (after Kumagai and Oba) uses a static permittivity of 4.8 to 7.5 by axis. Of three sites it is on the one that is lowest at a charge of 0, by 0.15 and 0.44 eV in PBEsol. Its other charges were started only there, and on another site its levels may differ. Of the ten sites that S has, only three were calculated.", "Aligned by the mean electrostatic potential, HSE06's valence-band top lies 0.38 eV below r²SCAN+rVV10's, and its conduction-band bottom 0.32 eV above r²SCAN+rVV10's, whose gap is 1.65 eV with the supercell's settings. Unless it is said below, a deep level stays put while those edges move, so its depth changes by that edge's shift.", "No positive state was found to be stable in the gap (though the crossing (+1/0) lies only 0.13 eV inside the valence band).", "At a charge of 0, its nearest S (at first 2.03 Å away) moves about 0.5 Å inwards. At a charge of −1, with one unpaired electron and 62% of the atoms' spin on one Nb, its nearest S (at first 2.03 Å away) moves about 0.5 Å inwards.", "At a charge of −2 it or the atoms near it can rearrange, but the best such structure that was found misses being stable by 0.02 eV where it comes nearest: its nearest S (at first 2.03 Å away) moves about 0.65 Å inwards.", "At a charge of −1 the defect can capture a hole from the valence-band top, which frees 2.14 eV. The atoms then move, by 1.1 amu^½ Å in mass-weighted distance, and give 0.11 eV to phonons, so the emission peaks at 2.03 eV. Of that relaxation, 0.02 eV is the correction for the cell's size, mostly for the ions' polarisation beyond it. The motion and its forces are only those within the cell. By the forces that set off that motion, the phonons' mean energy is 39 meV, and so the Huang–Rhys factor is 2.8. That makes the band 0.15 eV wide at half its height in the cold, and 0.19 eV at 300 K. The two states' parabolas cross 9.5 eV up, which is the classical barrier to capture without light. Any error in HSE06's gap passes into these energies. Stiff modes rule the phonons' mean energy, so the Huang–Rhys factor is a lower bound. In our tests in GaN, this method's emission peaks were 0.15 to 0.9 eV too low.", "These numbers aren't settled, and are only for information. With the Fermi level at the valence-band top, the formation energy came out at 0.94 eV at a charge of +1.", "The level (0/−1) lies inside r²SCAN's own conduction band, and would leave the gap if it moved with that edge to HSE06's. By this method, the last electron at a charge of −1 is bound hardly more deeply, if at all, than one that traps itself in the perfect crystal, which gains 0.27 eV with its self-interaction avoided. So it may belong or pass to the host, and that charge may not be stable.", "The remark that a lower form exists rests on a run at a charge of −4, beyond the charges that were calculated here. So a further charge may be stable, but that doesn't show a lower form at any of these."]}, "run_times": {"this_property": ["Our DFT code, r²SCAN single point (52 atoms, 8 k-points): 29 s on 4 vCPUs (Intel Xeon 6975P-C).", "Our DFT code, r²SCAN single point (52 atoms, 32 k-points): 21 s on 16 vCPUs (AMD EPYC).", "Our DFT code, r²SCAN single point with band energies, 2 runs (52 atoms, 8 k-points): 4 s (bands at 36 k-points) and 5 s (bands at 52 k-points) on one H100 GPU.", "Our DFT code, r²SCAN single point with band energies, 4 runs (52 atoms): from 34 s (16 k-points, bands at 4 k-points) to 1.9 min (8 k-points, bands at 8 k-points) on 4 vCPUs, summing to 4.8 min.", "Our DFT code, HSE06 single point with band energies (52 atoms, 4 k-points, bands at 3 k-points): 6.0 min on 32 vCPUs (AMD EPYC).", "Our DFT code, r²SCAN DFPT Γ-point phonons, permittivity and Born charges with their ground state (52 atoms, 16 k-points, further k-points of its own for the field's response): 8.5 min on 16 vCPUs (AMD EPYC).", "pydefect, finite-size charge corrections, 11 runs: 2 to 5 s each on 4 vCPUs, summing to 40 s.", "Its runs, timed or not, include those on the perfect crystal, and any on an element, but not those behind its hull of competing phases."]}}